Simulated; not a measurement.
{"formula": "MgMn(OH)2Cl2", "space_group": "P3m1", "property": "effective masses", "method": {"name": "r²SCAN+U+rVV10 without spin–orbit coupling or phonons, as the bare bands' conductivity masses, averaged over each edge's carriers at 300 K", "program": "The DFT code and BoltzTraP2 26.3.1"}, "notes": ["A carrier's mass is the harmonic mean over directions.", "The distance to the next band is the least at one k-point, among the states within 0.1 eV of the edge.", "The masses are averaged over magnetic domains.", "The moments are held in their order, which a real crystal may have lost at 300 K. Another order, even of nearly the same energy, can halve or double a heavy mass.", "Values are capped at 50 mₑ. A heavier mass is only rough, and the interpolation's noise can make it far too light.", "The magnetic cell is 4 times as large as the crystal's primitive cell. That folds the bands, so the next band can be the same one, brought from another wavevector.", "These masses can depend strongly on the U, and with the same U two codes differed by a quarter in one of our tests. Real carriers in such a crystal may hop as small polarons, which are left out.", "The remaining notes are on the crystal's structure and ground state.", "In our tests on oxides of divalent Mn or Ni, the gap in r²SCAN with a U was mostly too narrow, by up to 1.8 eV.", "r²SCAN+U+rVV10 can choose the wrong magnetic order, or give one to a crystal that really has none."], "caution": "Some of these results are doubtful; see the notes after them.", "structure": {"cell": {"a": 3.425, "c": 10.233}, "sites": [["Mg", "1a", 0, 0, 0], ["Mn", "1b", "1/3", "2/3", 0.4995], ["O", "1c", "2/3", "1/3", 0.0722], ["O", "1c", "2/3", "1/3", 0.5792], ["H", "1c", "2/3", "1/3", 0.1669], ["H", "1c", "2/3", "1/3", 0.674], ["Cl", "1a", 0, 0, 0.3346], ["Cl", "1b", "1/3", "2/3", 0.8404]], "relaxed_in": "r²SCAN+U+rVV10 (U = 1.7 eV on Mn)", "starting_structure": "a calculated one from the Open Quantum Materials Database"}, "values": {"electron_mass_mₑ": 0.41, "electron_masses_by_direction_mₑ": {"in the ab plane": 0.44, "along c": 0.37}, "electron_density_of_states_mass_mₑ": 0.41, "effective_density_of_conduction_states_at_300_K_per_cm3": 6.6e+18, "distance_to_the_next_conduction_band_of_its_spin_eV": 0.75, "hole_mass_mₑ": 9.4, "hole_masses_by_direction_mₑ": {"in the ab plane": 6.3, "along c": "over 50"}, "hole_density_of_states_mass_mₑ": 8.7, "effective_density_of_valence_states_at_300_K_per_cm3": 6.4e+20, "distance_to_the_next_valence_band_of_its_spin_eV": 0.0}, "ground_state": {"method": "r²SCAN+U+rVV10", "program": "dft", "energy_above_hull_meV_per_atom": 27, "magnetic_order": "antiferromagnetic"}, "notes_on_the_results": {"notes": ["Holes: 6.32 mₑ in the ab plane and 600 along c, with a harmonic mean of 9.43. Their density-of-states mass, with all bands and valleys, is 8.67 mₑ. At the edge's own wavevector, the next band of its spin lies 0.07 eV lower. Among the states within 0.1 eV of the edge, that vertical distance falls to zero.", "The remaining notes are on the crystal's structure and ground state.", "In its magnetic order, a distortion shifts atoms by up to 0.01 Å, which is averaged out in the structure that is given."], "on_the_method": {"known_error": "We have no test on magnets or on bands as narrow as its holes', whose masses depend strongly on the functional and the U, and whose real carriers often hop as small polarons."}}, "run_times": {"this_property": ["r²SCAN+U+rVV10 single point with band energies, 6 runs (32 atoms, 144 k-points, spin-polarised): from 84 s (bands at 40 k-points) to 5.1 min (bands at 320 k-points) on 16 vCPUs (Intel Xeon), summing to 21 min.", "BoltzTraP2, band interpolation and Boltzmann transport (32 atoms, 10 bands, 596 irreducible k-points): 21 s on 4 vCPUs (AMD EPYC).", "Together these used 5.5 vCPU-hours."]}}